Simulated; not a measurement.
{"formula": "MoCrRhIr", "space_group": "Pmmm", "property": "relaxed structure and formation energy", "method": {"name": "r²SCAN", "program": "dft", "known_error": "On magnetic metals in our tests, it missed measured formation enthalpies by 0.08 eV per atom and volumes by 2% on average. Its competing phases and elements may have used any of our builds. Put on one zero, their energies agreed within 0.13 meV per atom in nine of ten, but about one magnetic run in fifty ended in another state."}, "notes": ["A learned potential took the relaxation's first steps, and DFT finished it. No distortion of lower symmetry was looked for, except any that an order of spins or orbitals brings, so the crystal may be unstable against one.", "The values with spin–orbit coupling rest on a further run, with no atom moved and the spins started along c. All the others leave it out.", "The hull is built from a list of measured and predicted phases of these elements, in the same method. Most of those were relaxed by a learned potential and then loosely by DFT, which in a few left the potential's cell as it was.", "In our tests the cohesive energies of 22 transition metals missed by 0.4 eV per atom on average, and a compound carries its elements' errors in proportion.", "The states at the Fermi level are averaged over about 0.1 eV.", "Our list of phases has no other structure of this formula, so none was compared.", "r²SCAN puts the magnetic metals Cr, Fe and Co too low in energy beside many of their compounds, so one that has been made can seem unstable, most of all where that element is among its competing phases. In our tests, the formation energies of CoSb, Co₂P, Zr₂Co, HfCo₂, FeGe, FeSi and Cr₃Si lay about 0.1 to 0.2 eV per atom above measured ones, but those of Pt's alloys with Cr or Fe (CrPt₃, FePt, FePt₃ and Fe₃Pt) lay about as far below.", "r²SCAN can give a metal moments that are too large, or that the real one lacks, and can choose the wrong order."], "values": {"formation_energy_eV_per_atom": -0.173, "energy_above_hull_meV_per_atom": 71, "cohesive_energy_eV_per_atom": 5.59, "band_gap_eV": 0.0, "states_at_fermi_level_per_eV_per_atom": 0.73, "unenhanced_sommerfeld_coefficient_mJ_per_K2_per_mol_of_atoms": 1.72, "density_g_per_cm3": 13.08, "volume_Å3_per_atom": 14.07, "magnetic_order": "ferrimagnetic", "kind_of_order_is_decided_in_this_method": true, "net_moment_μB_per_formula_unit": 1.58, "formation_energy_with_spin_orbit_eV_per_atom": -0.174, "band_gap_with_spin_orbit_eV": 0.0, "states_at_fermi_level_with_spin_orbit_per_eV_per_atom": 0.74, "dimensions_of_bonding": 3, "is_polar": false, "nearest_neighbours_Å": {"Cr–Rh": 2.7, "Mo–Ir": 2.7}, "neighbours": {"Mo": "4 Ir at 2.70 Å, 4 Rh at 2.71 Å and 4 Cr at 2.72 Å [cuboctahedron]", "Cr": "4 Rh at 2.70 Å, 4 Ir at 2.71 Å and 4 Mo at 2.72 Å [cuboctahedron]", "Rh": "4 Cr at 2.70 Å, 4 Mo at 2.71 Å and 4 Ir at 2.72 Å [cuboctahedron]", "Ir": "4 Mo at 2.70 Å, 4 Cr at 2.71 Å and 4 Rh at 2.72 Å [cuboctahedron]"}, "shortest_distances_of_other_pairs_Å": {"Mo–Mo": 3.79, "Cr–Cr": 3.79, "Rh–Rh": 3.79, "Ir–Ir": 3.79}, "lowest_mixture_of_other_formulas": [{"formula": "CrRh", "space_group": "P4/mmm", "share_of_atoms": 0.5, "formation_energy_eV_per_atom": -0.15, "structure_is_by_analogy": true}, {"formula": "MoIr", "space_group": "Pmma", "share_of_atoms": 0.5, "formation_energy_eV_per_atom": -0.34, "structure_is_from": "the Materials Project"}], "energy_above_that_mixture_meV_per_atom": 71}, "structure": {"cell": {"a": 3.793, "b": 3.838, "c": 3.865}, "sites": [["Mo", "1a", 0, 0, 0], ["Cr", "1g", 0, 0.5, 0.5], ["Rh", "1d", 0.5, 0, 0.5], ["Ir", "1f", 0.5, 0.5, 0]], "relaxed_in": "r²SCAN", "before_relaxation": {"source": "a calculated one from the Alexandria database", "space_group": "Pmmm", "cell": {"a": 3.827, "b": 3.838, "c": 3.843}, "sites": [["Mo", "1a", 0, 0, 0], ["Cr", "1g", 0, 0.5, 0.5], ["Rh", "1d", 0.5, 0, 0.5], ["Ir", "1f", 0.5, 0.5, 0]]}}, "notes_on_the_results": {"notes": ["The formation energy is relative to bcc Mo, antiferromagnetic bcc Cr, fcc Rh and fcc Ir."]}, "run_times": {"relaxation_and_ground_state": ["The learned potential PET-OMat, first guess at the structure, which DFT may not use (4 atoms): 9 s on 4 vCPUs (AMD EPYC).", "r²SCAN single point, 2 runs (4 atoms, spin-polarised): 13 s (150 k-points) and 37 s (700 k-points, light settings) on 4 vCPUs (Intel Xeon).", "r²SCAN relaxation, 8 runs (spin-polarised): from 9 s (4 atoms, 686 k-points, 6 steps) to 2.0 min (16 atoms, 972 k-points, 4 steps) on 16 vCPUs, summing to 6.1 min.", "r²SCAN single point, 12 runs (light settings): from 10 s (4 atoms, 700 k-points) to 39 s (8 atoms, 384 k-points, spin-polarised) on 4 vCPUs (Intel Xeon), summing to 3.9 min.", "r²SCAN single point, 3 runs (spin-polarised): from 17 s (16 atoms, 192 k-points, light settings) to 80 s (16 atoms, 972 k-points) on 16 vCPUs (Intel Xeon), summing to 2.3 min.", "r²SCAN single point with band energies (4 atoms, 3,888 k-points, bands at 559 k-points, spin-polarised): 38 s on 16 vCPUs (Intel Xeon).", "r²SCAN single point with density of states (4 atoms, 2,662 k-points, spin-polarised): 45 s on 16 vCPUs (Intel Xeon).", "r²SCAN+SOC single point with density of states (4 atoms, 2,662 k-points): 24 s on 16 vCPUs (AMD EPYC).", "Together these used 3.0 vCPU-hours."]}}